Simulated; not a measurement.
{"fragment": "MoO2Cl2", "formula": "MoO2Cl2", "covered_by": "Cl*, 10 in the cell, or 7.4 a nm²", "face": "Mo₃Si(110)", "about": "Part of a network of reactions for the thermal atomic layer deposition of Mo3Si on itself. The slab was cut from the crystal at rev-vdW-DF2's lattice (a = 4.891 Å), and is 6.7 Å thick, with its lowest 44% of atoms held and Si outermost. In rev-vdW-DF2 it had the lowest surface energy of 15 endings of 5 low-index faces that aren't polar, each in its smallest cell, at chemical potentials midway between those of the film's equilibria with its two neighbouring solids. In rev-vdW-DF2's tests of this slab with Cl, CO and an adatom, a finer k-mesh than the energies' moved an energy of adsorption by up to 0.008 eV (0.5%), a wider cell (where the site was the same) by 0.005 eV (0.3%), and more held layers by 0.05 eV (3.1%), where the percentages are of those energies' mean size.", "method": "Plane-wave PAW DFT in our DFT code. rev-vdW-DF2 made the structures and vibrations, from starts that learned potentials proposed, and r²SCAN+rVV10, optB88-vdW and RPBE are single points on those structures. optB88-vdW is close kin to rev-vdW-DF2, so their agreement shows little. RPBE has no dispersion, so it binds large fragments too weakly, to the slab and to each other. A star marks what is adsorbed. Energies are electronic, with no zero-point energy unless they say so. PET-MAD ran with D3 dispersion. The slab is Mo48Si24, with its lowest 32 atoms held, in a cell of 1.35 nm² by 27.5 Å, with a dipole correction. Its k-mesh is 2×2 shifted for structures and 3×3 shifted for energies, which are extrapolated from a Gaussian smearing of 0.2 eV. Each energy had a search for lower electronic states. rev-vdW-DF2's also tested for a magnet, and the other methods have spin only where it found one. In a bond or a structure the slab's atoms are marked (s) and the layer's (l), and z is from the slab's highest atom under the layer alone. Atoms count as bonded within 1.22 times the sum of their covalent radii plus 0.1 Å, and hollows of different stacking aren't told apart. Wavenumbers are with the slab held still, so by the reduced mass the stretch of a bond to one of its atoms is too low, by up to about half where that atom is much the lighter. The layer is held still too, so the stretch of a heavy atom's bond to one of its light atoms can be several times too low. The layer's copies are spectators, and whatever the equation names is added to them. Every structure has that same count, which stay whole on the slab but are arranged anew, and its energy is taken against the layer alone, as its own search arranged it, which needn't be the lowest way. What is added can squeeze the spectators into the rest of a small cell, which can cost more than on a wide face at this coverage. Only a metal atom that is added, bare or in a complex, may bond to spectators, and not if one of its ligands is their like. Any other bond to one counts as another species, and so as another step. Whether such a layer would form, or last at a process's temperature, isn't tested here.", "the_layer_alone_in_rev-vdW-DF2": {"copies_by_their_bonds": {"Cl to 1 Mo and 1 Si": 6, "Cl to 1 Mo": 2, "Cl to 1 Si": 2}}, "known_errors": ["Against 9 binding energies of H, O and small molecules on Ru, Rh and Ir, derived from measurements, the mean absolute error was 0.33 eV (29% of the mean size) in rev-vdW-DF2, 0.49 (43%) in r²SCAN+rVV10, 0.33 (29%) in optB88-vdW and 0.29 (25%) in RPBE. In rev-vdW-DF2, all of them were too strong. RPBE's error is mostly that of NH₃ and two alkanes, which it binds too weakly or not at all. In rev-vdW-DF2, 7 differences between them of over 0.2 eV (0.61 on average) were 25% off, and 100% had the right sign. So rev-vdW-DF2 missed our pass mark (0.2 eV and 25%, with differences under 50% off and 85% right in sign). Trends between faces are barely tested. No measured case had a halogen, a precursor or a large ligand, or was on Mo or a compound.", "In all 26 whole reactions that were checked against tabulated enthalpies (of metal halides, carbonyls and RuO₄), all four methods put the way from the gaseous precursor to the film too far uphill, by a mean 1.6 to 1.9 eV a molecule (47% to 57% of the mean size). Their spread doesn't show this error, and how it's shared among the steps is unknown.", "That check is of clean faces. Among spectators only two values were checked, water's binding among O on Ru and CO's barrier to burning among O on Rh (with 0.44 of a layer, against the measured 0.5), and the mean absolute error was 0.18 eV (20% of the mean size) in rev-vdW-DF2, 0.33 (37%) in r²SCAN+rVV10, 0.18 (21%) in optB88-vdW and 0.27 (30%) in RPBE. These are too few for a pass.", "A lower arrangement may exist. A fragment that is no step's reactant has seldom had such a start.", "Of 161 random states and tops on covered faces, a search twice as long from another seed found one lower by over 0.1 eV for 29 (18%), by 1.12 eV at most, and only a higher one for 25. It found one for 1 of the 2 that had none.", "In 14 random cases with no spin in the narrower cells, VASP's r²SCAN+rVV10 gave the saddles' heights over their two ends within 0.008 eV of this program's on average (1.0% of their mean size), and 0.04 eV at worst."], "search": "The learned potential PET-MAD relaxed 56 starts, and then 32 changes to the lowest. The starts brought the free molecule down onto the layer or into a hole in it, or took its poses from the clean face, so a lower form may lie behind a barrier. Some were set aside, as it bonded to a spectator (5 starts). Another learned potential relaxed the lowest again. DFT relaxed 6 of the proposed structures.", "reaction": "MoO2Cl2(g) → MoO2Cl2*", "its_energy_eV": {"covered": {"rev-vdW-DF2": -1.01, "r²SCAN+rVV10": -1.28, "optB88-vdW": -0.91, "RPBE": 1.75, "range": "3.03 eV, 245% of their mean size (0.37 eV without RPBE)", "signs": "differ, but only by RPBE's"}, "clean": {"rev-vdW-DF2": -2.97, "r²SCAN+rVV10": -3.19, "optB88-vdW": -2.95, "RPBE": -0.97}}, "rise_from_the_clean_face_eV": {"rev-vdW-DF2": 1.96, "r²SCAN+rVV10": 1.91, "optB88-vdW": 2.04, "RPBE": 2.72, "range": "0.81 eV, 38% of their mean size (0.13 eV without RPBE)", "signs": "agree"}, "in_rev-vdW-DF2": {"bonded": "Mo to 3 Mo and 3 Si; Cl to 1 Mo and 1 Si; O to 1 Mo and 1 Si (×2)", "bonded_on_the_clean_face": "Mo to 3 Mo and 3 Si; Cl to 1 Mo (×2); O to 1 Mo and 1 Si (×2)", "bonds_to_the_slab_Å": {"Mo1–Si(s)": [2.38, 3.11, 3.11], "Mo1–Mo(s)": [2.7, 2.9, 2.95], "Cl2–Mo(s)": [2.68], "Cl2–Si(s)": [2.69], "O4–Si(s)": [1.68], "O4–Mo(s)": [2.14], "O5–Si(s)": [1.69], "O5–Mo(s)": [2.17]}, "own_bonds_Å": {"Mo1–Cl2": 2.56, "Mo1–Cl3": 2.3, "Mo1–O4": 2.08, "Mo1–O5": 2.02}, "bader_charge_e": -2.47, "bader_charges_e": {"Mo1": 1.18, "Cl2": -0.52, "Cl3": -0.47, "O4": -1.34, "O5": -1.32}, "work_function_eV": {"the_layer_alone": 5.65, "with_it": 5.82}, "wavenumbers_cm-1": "79 95 126 136 155 175 220 258 330 360 384 494 517 622 675", "to_the_nearest_spectators_Å": ["O5–Cl(l) 2.87", "O4–Cl(l) 2.90", "O4–Cl(l) 2.90"], "structure_Å": "Mo1 0.00 0.00 0.87; Cl2 2.46 0.12 1.59; Cl3 -0.56 1.41 2.61; O4 -1.98 -0.64 0.89; O5 0.14 -2.01 0.92; Mo(s) -0.83 0.90 -1.75; Mo(s) 1.19 -0.53 -1.78; Mo(s) -1.21 -1.77 -0.76; Si(s) 1.24 1.75 -0.17; Si(s) -2.94 0.34 -0.07; Si(s) 1.34 -2.63 -0.08; Mo(s) 3.59 0.67 -0.77; Cl(l) 2.47 -3.55 1.55; Cl(l) -3.63 -2.96 1.45; Cl(l) -4.41 0.79 1.56"}, "doubts": ["Some of these results are doubtful; see the notes after them."], "notes_on_the_results": {"doubts": ["On PET-MAD 12 of 112 starts of MoO2Cl2* on the clean face broke up, so it may split as it lands. Its state is only the lowest that stayed whole."]}, "run_times": ["a search for a fragment's layers with the learned potential PET-MAD (92 atoms): 3,029 s on 16 vCPUs (AMD EPYC).", "anneals by molecular dynamics, and relaxations with a learned potential, and not DFT (82 atoms): 42 s on one shared H100.", "relaxations with a learned potential, and not DFT, 2 runs (82 to 87 atoms): 2 s each on one shared H100.", "rev-vdW-DF2 relaxation of a slab in our DFT code, 11 runs (82 to 87 atoms): 70 to 442 s each on 16 vCPUs (AMD EPYC, Intel Xeon).", "rev-vdW-DF2 single point on a slab in our DFT code, with a search for lower electronic states, 4 runs (82 to 87 atoms): 28 to 531 s each on 16 vCPUs (AMD EPYC).", "a search for a fragment's poses with the learned potential PET-MAD (77 atoms): 791 s on 16 vCPUs (AMD EPYC).", "a search for a fragment's poses among spectators with the learned potential PET-MAD (87 atoms): 564 s on 16 vCPUs (AMD EPYC).", "r²SCAN+rVV10 single point on a slab in our DFT code, with a search for lower electronic states, 2 runs (82 to 87 atoms): 188 to 270 s each on 16 vCPUs (AMD EPYC, Intel Xeon).", "optB88-vdW single point on a slab in our DFT code, with a search for lower electronic states, 2 runs (82 to 87 atoms): 103 to 150 s each on 16 vCPUs (Intel Xeon).", "RPBE single point on a slab in our DFT code, with a search for lower electronic states, 2 runs (82 to 87 atoms): 58 to 77 s each on 16 vCPUs (Intel Xeon).", "rev-vdW-DF2 force constants of an adsorbate by finite differences in our DFT code (87 atoms): 702 s on 16 vCPUs (AMD EPYC).", "rev-vdW-DF2 relaxation with a molecule's height held in our DFT code, with the learned potential PET-MAD choosing the steps (87 atoms): 378 s on 16 vCPUs (AMD EPYC)."]}